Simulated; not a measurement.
{"formula": "PuRh2", "space_group": "Fd-3m", "property": "magnetic ground state among collinear orders", "method": {"name": "r²SCAN", "program": "dft", "known_error": "On compounds of Ce, Yb and the actinides in our tests, it told rightly whether a magnet has a net moment or is an antiferromagnet in 29 of 41, and gave moments to 30 of 43 that have no magnetic order."}, "notes": ["The moments are spins alone, and a site's is that within a sphere whose radius is about 0.4 of its atom's shortest bond.", "The values with spin–orbit coupling rest on a further run, with no atom moved and the spins started along c. All the others leave it out.", "The polarisation is averaged over about 0.1 eV.", "A partly filled 5f shell has several states in r²SCAN, and a calculation can end in one that is up to 0.1 eV per atom above the lowest, with another gap and another ranking of the magnetic orders. In our tests, r²SCAN's volumes for metals with moments on plutonium ran from 6% too small to 10% too large.", "The moments on plutonium are the spins alone, without the orbital moment, which opposes the spin and is usually as large or larger. The real moments on plutonium, and their order, may be quite different, and in many such metals they vanish. With five 5f electrons plutonium's real moment is about 1 μB at most, and with six it is zero, so a larger spin here doesn't mean a larger real moment.", "The fillings of the 5f orbitals in these states weren't compared, so some of the difference between them may not be a coupling of the spins.", "DFT can miss strong correlation in the 5f bands of plutonium, so the real states at the Fermi level may be quite different.", "r²SCAN can give a metal moments that are too large, or that the real one lacks, and can choose the wrong order."], "caution": "Some of these results are doubtful; see the notes after them.", "structure": {"origin_choice": 2, "cell": {"a": 7.519}, "sites": [["Pu", "8a", 0.125, 0.125, 0.125], ["Rh", "16d", 0.5, 0.5, 0.5]], "relaxed_in": "r²SCAN", "starting_structure": "a measured one from the Crystallography Open Database"}, "values": {"magnetic_order": "ferromagnetic", "kind_of_order_is_decided_in_this_method": false, "net_moment_μB_per_formula_unit": 4.85, "magnetisation_T": 1.06, "site_moments_μB": {"Pu": [4.91, 4.86], "Rh": [-0.24, -0.28]}, "spin_polarisation_at_fermi_level_percent": 64, "with_spin_orbit": {"sizes_of_spin_moments_μB": {"Pu": 4.62, "Rh": 0.22}, "net_spin_moment_μB_per_formula_unit": 4.65}, "without_it_on_the_same_k_points": {"sizes_of_spin_moments_μB": {"Pu": 4.88, "Rh": 0.24}, "net_spin_moment_μB_per_formula_unit": 4.86}, "list_of_orders_from_another_structure_or_filling": [{"order": "spins opposed in half of the Pu–Pu pairs at 3.26 Å and half at 5.32 Å", "energy_meV_per_magnetic_atom": -27}, {"order": "spins opposed in 1/4 of the Pu–Pu pairs at 3.26 Å and half at 5.32 Å", "energy_meV_per_magnetic_atom": -0.8}, {"order": "parallel spins", "energy_meV_per_magnetic_atom": 0}, {"order": "spins opposed in half of the Pu–Pu pairs at 3.26 Å and 2/3 at 5.32 Å", "energy_meV_per_magnetic_atom": 22}, {"order": "spins opposed in all of the Pu–Pu pairs at 3.26 Å and none at 5.32 Å", "energy_meV_per_magnetic_atom": 75}]}, "measured": ["Measurements find no magnetic order, down to 2 K, by magnetic susceptibility (Harvey et al., Physical Review B, 1973)."], "ground_state": {"method": "r²SCAN", "program": "dft", "energy_above_hull_meV_per_atom": 0}, "notes_on_the_results": {"notes": ["Opposed spins lay about as low or lower in the rougher runs, and that order may not have been relaxed in the structure by which parallel spins then gained, so the kind of order isn't decided.", "By their coarse meshes of k-points, the list's energies can be several meV off.", "This is the lowest state found from six collinear starts. The list's distances and energies, per Pu, are from rougher runs with fewer k-points, on the structure to which parallel spins first relaxed. With the two compared states relaxed and with the full k-points, the best other state lies 38 meV per Pu higher. The list leaves out further states, from +36 up.", "Parallel spins gain 71 meV per Pu by a distortion that changes the crystal's symmetry, to which an opposed order led, and the comparison allows for that. Much of that gain may come from another filling of the f orbitals, and not from the atoms' moves.", "A distortion to a lower symmetry shifts atoms by up to 0.03 Å, which is averaged out in the structure that is given.", "The list is from before parallel spins gained 71 meV per Pu, so its differences hold much of that gain, and aren't couplings of the spins.", "Spin–orbit coupling takes the ground state's density of states at the Fermi level from 1.13 to 1.44 per eV per atom. So large a change may come from a sharp peak, and is then unreliable."]}}